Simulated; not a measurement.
{"formula": "CaInBr3", "space_group": "Cmcm", "property": "Seebeck coefficient against doping and temperature", "of": {"carriers": "electrons"}, "method": {"name": "Boltzmann equation at a constant relaxation time, on r²SCAN's bands with spin–orbit coupling and without rVV10", "program": "The DFT code and BoltzTraP2 26.3.1", "known_error": "In our only tests with gaps over 1 eV in r²SCAN, on three oxides and TiCoSb, whose gaps reach 2.2 eV, it fell short of all 14 measured coefficients, typically by a third. Our checks add no k-points between the lines that a note describes, so a value can occasionally be off by several times what they show, above all where many bands cross near an edge, as in a supercell."}, "notes": ["Each mass is that of one parabolic band with as many electrons and the same conductivity or Seebeck coefficient.", "The values without an axis are for grains of all orientations side by side.", "While one sign of carrier conducts, the coefficient depends on how the relaxation time changes with energy, and not on its length. The second set of values has scattering in proportion to the density of states, which in doped crystals missed measurements by more, nearly always falling short, and sometimes had the wrong sign.", "Doping only moves the Fermi level in the static crystal's bands, which is crude at 10²¹ per cm³. Phonon drag and polarons are left out, and whether the crystal can be so doped or so heated isn't calculated.", "The remaining notes are on the crystal's structure and ground state.", "The gap of a halide in r²SCAN+rVV10 is typically 25 to 35% too narrow, by our tests."], "values": {"net_doping_per_cm3": [1e+18, 1e+19, 1e+20, 1e+21], "seebeck_coefficient_microvolt_per_K": {"300 K": [-417, -230, -122, -77], "600 K": [-602, -409, -244, -123], "900 K": [-702, -505, -316, -152]}, "seebeck_coefficient_with_scattering_by_density_of_states_microvolt_per_K": {"300 K": [-357, -168, -15, -7], "600 K": [-474, -278, -99, -15], "900 K": [-559, -362, -173, -50]}, "seebeck_coefficient_by_axis_microvolt_per_K": {"a": {"300 K": [-424, -238, -146, -92], "600 K": [-638, -444, -278, -140], "900 K": [-732, -534, -343, -167]}, "b": {"300 K": [-413, -224, -96, -51], "600 K": [-565, -371, -202, -96], "900 K": [-663, -466, -279, -131]}, "c": {"300 K": [-412, -224, -112, -60], "600 K": [-580, -386, -219, -96], "900 K": [-672, -474, -286, -124]}}, "conductivity_over_relaxation_time_1e18_per_ohm_m_s": {"300 K": [0.052, 0.5, 3.9, 20], "600 K": [0.033, 0.32, 2.8, 19], "900 K": [0.024, 0.23, 2.2, 18]}, "conductivity_over_relaxation_time_by_axis_1e18_per_ohm_m_s": {"a": {"300 K": [0.06, 0.59, 5.0, 36], "600 K": [0.045, 0.45, 4.2, 36], "900 K": [0.038, 0.38, 3.7, 34]}, "b": {"300 K": [0.052, 0.51, 3.7, 12], "600 K": [0.028, 0.27, 2.2, 11], "900 K": [0.017, 0.17, 1.5, 10]}, "c": {"300 K": [0.043, 0.42, 3.1, 13], "600 K": [0.025, 0.24, 2.0, 12], "900 K": [0.016, 0.16, 1.4, 10]}}, "fermi_level_above_the_conduction_band_bottom_eV": {"300 K": [-0.06, 0.01, 0.11, 0.23], "600 K": [-0.2, -0.08, 0.05, 0.21], "900 K": [-0.4, -0.22, -0.03, 0.18]}, "conductivity_mass_in_electron_masses": {"300 K": [0.55, 0.56, 0.72, 1.4], "600 K": [0.86, 0.88, 1.0, 1.5], "900 K": [1.2, 1.2, 1.3, 1.6]}, "seebeck_mass_in_electron_masses": {"300 K": [0.55, 0.57, 0.99, 2.7], "600 K": [1.2, 1.2, 1.5, 2.3], "900 K": [1.7, 1.7, 1.8, 2.1]}, "highest_power_factor_over_relaxation_time_1e10_W_per_m_K2_s": {"300 K": 13, "600 K": 30, "900 K": 42}, "doping_at_that_power_factor_per_cm3": {"300 K": 7e+20, "600 K": 8e+20, "900 K": 9e+20}, "seebeck_coefficient_at_that_power_factor_microvolt_per_K": {"300 K": -92, "600 K": -136, "900 K": -160}, "with_a_coefficient_of_at_least_100_microvolt_per_K": {"highest_power_factor_over_relaxation_time_1e10_W_per_m_K2_s": {"300 K": 13}, "doping_at_that_power_factor_per_cm3": {"300 K": 5e+20}, "seebeck_coefficient_at_that_power_factor_microvolt_per_K": {"300 K": -101}}, "gap_of_these_bands_eV": 3.3}, "structure": {"cell": {"a": 4.223, "b": 13.864, "c": 10.828}, "sites": [["Ca", "4a", 0, 0, 0], ["In", "4c", 0, 0.2601, 0.25], ["Br", "4c", 0, 0.9328, 0.25], ["Br", "8f", 0, 0.3626, 0.5469]], "relaxed_in": "r²SCAN+rVV10", "starting_structure": "a calculated one from the Materials Project"}, "ground_state": {"method": "r²SCAN+rVV10", "program": "dft", "energy_above_hull_meV_per_atom": 0, "magnetic_order": "none"}, "notes_on_the_results": {"notes": ["The bands have a gap of 3.30 eV, against a gap of 3.34 eV without spin–orbit coupling.", "Within 0.3 eV of their bottom, the conduction bands have minima at the zone-boundary point k = (0, 1, 0) (one valley) and at the zone-boundary point k = (0.5, 0.5, 0.5) (2 valleys, shared by 2 bands, 0.16 eV higher). Here k is in the reciprocal axes of the conventional cell. Valleys with a barrier of under 15 meV between them count as one. Where two bands cross, the interpolation can make the crossing look like a valley.", "The sums count the calculated bands' states within 1.2 eV of the band edges, with BoltzTraP2's limit on the Fermi function's argument (fd._FD_XMAX) set to 60. For the second set, our script finds the mean squared velocity at each energy in bins of 0.005 meV, on up to eight randomly shifted k-meshes.", "BoltzTraP2 interpolated the bands from 401 k-points that symmetry leaves distinct, and misses further points near the edges by about 1 meV. The crystal's lattice planes lie up to 10.8 Å apart, so each k-point near a band edge was put on a line of 12 across the zone, at right angles to those planes. As a check, the sums were repeated with lines of half as many, and with a Fourier series that is smoother from one line to the next, each time with other random shifts. That changes the given tables of Seebeck coefficients and conductivities by 4% or less, with a coefficient's size taken as at least 86 μV/K and at most 500.", "The highest power factor is sought among the dopings of 10¹⁷ to 10²¹ per cm³ that give the coefficient the carriers' own sign, and leave the Fermi level within 0.5 eV of the gap. At 300 K its coefficient is under 100 μV/K in size, so the carriers' own conduction of heat would leave a poor thermoelectric.", "The remaining notes are on the crystal's structure and ground state.", "An estimate puts this formula's other structure higher. It rests on a stored DFT result in the DFT code's r²SCAN, shifted by a fit to the scale of the DFT code's r²SCAN+rVV10. Only the shift depends on a structure that a learned potential relaxed."]}, "run_times": {"this_property": ["r²SCAN single point, 2 runs (10 atoms): 7 s (48 k-points) and 12 s (144 k-points) on 4 vCPUs (AMD EPYC).", "r²SCAN single point with band energies, 2 runs (10 atoms, 48 k-points): 9 s (bands at 8 k-points) and 15 s (bands at 52 k-points) on 4 vCPUs (AMD EPYC).", "r²SCAN+SOC single point with band energies, 3 runs (10 atoms, 48 k-points): from 14 s (bands at 29 k-points) to 37 s (bands at 127 k-points) on 16 vCPUs (AMD EPYC), summing to 70 s.", "r²SCAN+SOC single point with band energies, 2 runs (10 atoms, 48 k-points): 63 s (bands at 129 k-points) and 69 s (bands at 128 k-points) on 16 vCPUs (Intel Xeon).", "BoltzTraP2, band interpolation and Boltzmann transport, 3 runs (10 atoms, 9 bands): from 7 s (401 irreducible k-points) to 14 s (243 irreducible k-points) on 4 vCPUs (AMD EPYC), summing to 33 s.", "BoltzTraP2, band interpolation and search for valleys (10 atoms, 9 bands, 150 irreducible k-points): 3 s on 4 vCPUs (AMD EPYC).", "Together these used 59 vCPU-minutes."]}}